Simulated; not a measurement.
{"formula": "C14H18BrF2NO3", "space_group": "P2_1", "property": "effective masses", "method": {"name": "r²SCAN+rVV10 without spin–orbit coupling or phonons, as the bare bands' conductivity masses, averaged over each edge's carriers at 300 K", "program": "The DFT code and BoltzTraP2 26.3.1"}, "notes": ["A carrier's mass is the harmonic mean over directions.", "The distance to the next band is the least at one k-point, among the states within 0.1 eV of the edge.", "Values are capped at 50 mₑ. A heavier mass is only rough, and the interpolation's noise can make it far too light.", "Coordinates of k are in the reciprocal axes of the conventional cell.", "The remaining notes are on the crystal's structure and ground state.", "In a crystal of molecules, the gap in r²SCAN+rVV10 was typically 35 to 45% narrower than by G₀W₀ in our tests."], "caution": "Some of these results are doubtful; see the notes after them.", "structure": {"cell": {"a": 5.047, "b": 9.771, "c": 15.426, "beta": 95.67}, "sites": [["C", "2a", 0.0184, 0, 0.1106], ["C", "2a", 0.0259, 0.3605, 0.8848], ["C", "2a", 0.0254, 0.3563, 0.4284], ["C", "2a", 0.1287, 0.8484, 0.492], ["C", "2a", 0.1317, 0.8913, 0.7249], ["C", "2a", 0.0954, 0.5901, 0.835], ["C", "2a", 0.1833, 0.3062, 0.8238], ["C", "2a", 0.1782, 0.2244, 0.4172], ["C", "2a", 0.1994, 0.4839, 0.4338], ["C", "2a", 0.2589, 0.5386, 0.7752], ["C", "2a", 0.3011, 0.3986, 0.77], ["C", "2a", 0.3592, 0.9514, 0.8673], ["C", "2a", 0.4141, 0.104, 0.8699], ["C", "2a", 0.4366, 0.3755, 0.0716], ["H", "2a", 0.0092, 0.334, 0.5664], ["H", "2a", 0.0395, 0.1391, 0.4056], ["H", "2a", 0.0538, 0.6985, 0.839], ["H", "2a", 0.0725, 0.5742, 0.4249], ["H", "2a", 0.1596, 0.9349, 0.8869], ["H", "2a", 0.2398, 0.9427, 0.485], ["H", "2a", 0.2685, 0.7632, 0.498], ["H", "2a", 0.236, 0.3937, 0.0898], ["H", "2a", 0.3018, 0.2314, 0.3633], ["H", "2a", 0.306, 0.2032, 0.477], ["H", "2a", 0.3076, 0.4892, 0.4987], ["H", "2a", 0.3425, 0.4847, 0.3856], ["H", "2a", 0.3524, 0.608, 0.7327], ["H", "2a", 0.4186, 0.1432, 0.9364], ["H", "2a", 0.3959, 0.6262, 0.156], ["H", "2a", 0.4472, 0.4093, 0.0047], ["H", "2a", 0.4743, 0.2656, 0.0752], ["H", "2a", 0.5352, 0.9012, 0.7525], ["O", "2a", 0.0931, 0.3962, 0.2516], ["O", "2a", 0.1895, 0.8698, 0.6427], ["O", "2a", 0.2006, 0.1689, 0.8156], ["N", "2a", 0.3583, 0.9008, 0.7788], ["Br", "2a", 0.4807, 0.8282, 0.3126], ["F", "2a", 0.0837, 0.7767, 0.0602], ["F", "2a", 0.1744, 0.0457, 0.0511]], "relaxed_in": "r²SCAN+rVV10", "starting_structure": "a measured one from the Crystallography Open Database"}, "values": {"electron_mass_mₑ": 7.3, "electron_masses_by_direction_mₑ": {"along a": 2.7, "along b": 22, "normal to the ab plane": "over 50"}, "electron_density_of_states_mass_mₑ": 6.8, "effective_density_of_conduction_states_at_300_K_per_cm3": 4.5e+20, "conduction_bottom_at": "Γ", "distance_to_the_next_conduction_band_eV": 0.0, "hole_mass_mₑ": 10, "hole_masses_by_direction_mₑ": {"along a": 4.5, "along b": 15, "normal to the ab plane": "over 50"}, "hole_density_of_states_mass_mₑ": 13, "effective_density_of_valence_states_at_300_K_per_cm3": 1.2e+21, "valence_top_at": "zone-boundary point k = (0.5, 0, 0)", "distance_to_the_next_valence_band_eV": 0.0}, "ground_state": {"method": "r²SCAN+rVV10", "program": "dft", "energy_above_hull_meV_per_atom": 236, "magnetic_order": "none"}, "notes_on_the_results": {"notes": ["The conduction band comes within 0.02 eV of its bottom at the zone-boundary point k = (0, 0, 0.5) too.", "Electrons, whose edge lies at Γ: 2.72 mₑ along a, 22.5 along b and 830 normal to the ab plane, with a harmonic mean of 7.26. Their band comes within 0.02 eV of that edge at the zone-boundary point k = (0, 0, 0.5), where the gap counts as direct. Their density-of-states mass, with all bands and valleys, is 6.81 mₑ. At the edge's own wavevector, the next band lies 0.06 eV higher. Among the states within 0.1 eV of the edge, that vertical distance falls to zero.", "The valence band comes within 0.02 eV of its top at the zone-boundary point k = (0, 0, 0.5) too.", "Holes, whose edge lies at the zone-boundary point k = (0.5, 0, 0): 4.55 mₑ along a, 14.6 along b and over 440 normal to the ab plane, with a harmonic mean of 10.3. Their band comes within 0.02 eV of that edge at the zone-boundary point k = (0, 0, 0.5), where the gap counts as direct. Their density-of-states mass, with all bands and valleys, is 13.0 mₑ. Two bands meet at the edge, to within 5 meV.", "HSE06 puts the valence top at zone-boundary point k = (0.5, 0, −0.5), so the holes' masses may differ from these."], "on_the_method": {"known_error": "We have no test on crystals of molecules or on bands as narrow as its electrons' and holes', whose masses depend strongly on the functional, and whose real carriers often hop as small polarons."}}, "run_times": {"this_property": ["r²SCAN+rVV10 single point with band energies, 5 runs (78 atoms, 16 k-points): from 12 s (bands at 1 k-point) to 3.0 min (bands at 320 k-points) on 16 vCPUs (AMD EPYC), summing to 7.2 min.", "BoltzTraP2, band interpolation and Boltzmann transport (78 atoms, 11 bands, 176 irreducible k-points): 4 s on 4 vCPUs (AMD EPYC).", "Together these used 1.9 vCPU-hours."]}}